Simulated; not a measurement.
{"formula": "Co4Al3Si", "space_group": "P4/mmm", "property": "magnetocrystalline anisotropy and orbital moments", "method": {"name": "r²SCAN with spin–orbit coupling, in the projected form, by second variation, summed by tetrahedra", "program": "dft", "known_error": "On 20 ferromagnetic metals in our tests, given their measured structures and orders, it had the measured easy direction for 16 and the anisotropy constant within a factor of two for 10, but another order can reverse its sign. r²SCAN has no unique form for spins that can tilt. On 60 random magnets with small cells, in the DFT code but with smearing, older PAW data and coarser k-meshes, the spin–orbit part in its multicollinear form, which we trust less, differed from the projected form's by a median of 21%, and had the other sign for 6. In the projected form, second variation came within 10% of self-consistent runs for 56 of the 58 of those that had both."}, "notes": ["The anisotropy is for 0 K, and includes the dipolar energy. We haven't tested the orbital moments against measurements.", "An element's sites are numbered as they come in the structure.", "The remaining notes are on the crystal's structure and ground state.", "r²SCAN puts the magnetic metals Cr, Fe and Co too low in energy beside many of their compounds, so one that has been made can seem unstable, most of all where that element is among its competing phases.", "r²SCAN can give a metal moments that are too large, or that the real one lacks, and can choose the wrong order."], "structure": {"cell": {"a": 2.798, "c": 11.334}, "sites": [["Co", "2g", 0, 0, 0.1271], ["Co", "2g", 0, 0, 0.3852], ["Al", "1c", 0.5, 0.5, 0], ["Al", "2h", 0.5, 0.5, 0.2524], ["Si", "1d", 0.5, 0.5, 0.5]], "relaxed_in": "r²SCAN", "starting_structure": "a calculated one from the Alexandria database"}, "values": {"anisotropy_constant_MJ_per_m3": -0.044, "anisotropy_energy_meV_per_magnetic_atom": -0.012, "easy_plane_at_right_angles_to": "c", "direction_is_clear_of_the_k_point_error": true, "field_that_turns_it_out_of_the_plane_T": 0.53, "spin_magnetisation_T": 0.21, "orbital_moments_μB": {"spins along c": {"Co1": 0.0, "Co2": 0.015, "Si": -0.003}, "spins along a": {"Co1": 0.008, "Co2": 0.017, "Si": -0.002}}}, "ground_state": {"method": "r²SCAN", "program": "dft", "energy_above_hull_meV_per_atom": 13, "magnetic_order": "ferromagnetic"}, "notes_on_the_results": {"notes": ["Spin–orbit coupling is added to the collinear state by second variation. In r²SCAN the spin moments within atomic spheres are Co1 0.29, Co2 0.73 μB.", "The spins lie in the plane at right angles to c. Along c they cost 0.0122 meV per magnetic atom more, so K = −0.044 MJ/m³, to within about 0.022 from the k-points and how they are summed.", "In meV per magnetic atom, the energy along a less that along c is made of −0.0185 from spin–orbit coupling in second variation with smearing, +0.0076 from removing the smearing and −0.0013 from the dipolar fields between the atoms (without a sample's shape). Half the change in each element's spin–orbit energy is Co −0.0181, Al −0.0007, Si +0.0007. That splits what two elements cause together equally between them, and would add up to the first part if second order were exact.", "Orbital moments are means over a site's atoms, projected on orthogonalised (Löwdin) atomic orbitals, in second variation, and positive where parallel to the atom's spin.", "As a magnet it has no easy axis, and so no magnetic hardness.", "The dipolar part is summed over the spin density of the run without spin–orbit coupling. It leaves out each atom's field on itself, taking an atom to be all the points that lie nearest to it.", "In its projected form, r²SCAN sees the spin density only along the direction that is being tested, so a tilt of the spins away from that direction has no exchange field.", "The finest k-mesh has 3,200 points. The directions' energies are summed on it by tetrahedra, which have no smearing but converge more slowly with the k-mesh. The density, the spin and orbital moments and the elements' shares have a Gaussian smearing of 0.1 eV. The PAW data and the cutoff, of 561 eV, are the defaults of the DFT code."]}, "run_times": {"this_property": ["r²SCAN single point (8 atoms, 400 k-points, spin-polarised): 28 s on 4 vCPUs (Intel Xeon).", "NumPy and SciPy, dipolar sum over the spin density: 6 s on 4 vCPUs (Intel Xeon).", "r²SCAN single point with force-theorem magnetic anisotropy, continued from the converged state (8 atoms, 400 k-points, 3,200-point k-mesh for the non-self-consistent bands, spin-polarised): 3.3 min on 4 vCPUs (Intel Xeon).", "Together these used 15 vCPU-minutes."]}}